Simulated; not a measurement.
{"formula": "AgHg2AlS4", "space_group": "I-42m", "property": "effective masses", "method": {"name": "r²SCAN without spin–orbit coupling or phonons, as the bare bands' conductivity masses, averaged over each edge's carriers at 300 K", "program": "The DFT code and BoltzTraP2 26.3.1"}, "notes": ["A carrier's mass is the harmonic mean over directions.", "The distance to the next band is the least at one k-point, among the states within 0.1 eV of the edge.", "Spin–orbit coupling on its heavy atoms can change the masses markedly.", "Coordinates of k are in the reciprocal axes of the conventional cell.", "The remaining notes are on the crystal's structure and ground state.", "r²SCAN puts Cu's and Ag's filled d levels too high, so such a compound's gap is typically 0.6 to 1.1 eV too narrow, and can close."], "caution": "Some of these results are doubtful; see the notes after them.", "values": {"electron_mass_mₑ": 0.15, "electron_masses_by_direction_mₑ": {"in the ab plane": 0.15, "along c": 0.15}, "electron_density_of_states_mass_mₑ": 0.14, "effective_density_of_conduction_states_at_300_K_per_cm3": 1.4e+18, "conduction_bottom_at": "Γ", "distance_to_the_next_conduction_band_eV": 2.79, "hole_mass_mₑ": 1.7, "hole_masses_by_direction_mₑ": {"in the ab plane": 1.5, "along c": 2.8}, "hole_density_of_states_mass_mₑ": 5.6, "effective_density_of_valence_states_at_300_K_per_cm3": 3.4e+20, "valence_top_at": "near k = (0.53, 0, 0.03)", "distance_to_the_next_valence_band_eV": 0.09}, "structure": {"cell": {"a": 5.837, "c": 11.054}, "sites": [["Ag", "2a", 0, 0, 0], ["Hg", "4d", 0, 0.5, 0.25], ["Al", "2b", 0, 0, 0.5], ["S", "8i", 0.2283, 0.2283, 0.3865]], "relaxed_in": "r²SCAN", "starting_structure": "a calculated one, made by putting other elements into a structure from the Materials Project or the Crystallography Open Database and relaxing it with the learned potential PET-OMat"}, "ground_state": {"method": "r²SCAN", "program": "dft", "energy_above_hull_meV_per_atom": 22, "magnetic_order": "none"}, "notes_on_the_results": {"notes": ["HSE06 puts the valence top at Γ, so the holes' masses may differ from these.", "The gap of these bands, 0.87 eV, is well under HSE06's with spin–orbit coupling, 1.54, so a light band's mass is probably too light."], "on_the_method": {"known_error": "These bands' gap is far from HSE06's, which our tests don't cover, and a light band's mass can then be off by a factor of two or more."}}, "run_times": {"this_property": ["r²SCAN single point with band energies, 3 runs (8 atoms, 147 k-points): from 7 s (bands at 1 k-point) to 12 s (bands at 50 k-points) on 4 vCPUs (AMD EPYC), summing to 30 s.", "r²SCAN single point with band energies, 4 runs (8 atoms, 147 k-points): from 10 s (bands at 200 k-points) to 18 s (bands at 254 k-points) on 16 vCPUs, summing to 57 s.", "BoltzTraP2, band interpolation and Boltzmann transport (8 atoms, 4 bands, 510 irreducible k-points): 14 s on 4 vCPUs (Intel Xeon).", "Together these used 18 vCPU-minutes."]}}